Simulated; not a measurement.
{"fragment": "CH2", "formula": "CH2", "covered_by": "Cl*, 10 in the cell, or 8.9 a nm²", "face": "Mo(110)", "about": "Part of a network of reactions for the thermal atomic layer deposition of Mo on itself. The slab was cut from the crystal at rev-vdW-DF2's lattice (a = 3.149 Å), and is 6.7 Å thick, with its lowest 50% of atoms held. In rev-vdW-DF2's tests of this slab with Cl, CO and an adatom, a finer k-mesh than the energies' moved an energy of adsorption by up to 0.03 eV (1.5%), a wider cell (where the site was the same) by 0.02 eV (0.8%), and more held layers by 0.02 eV (0.9%), where the percentages are of those energies' mean size. ", "method": "Plane-wave PAW DFT in our DFT code. rev-vdW-DF2 made the structures and vibrations, from starts that learned potentials proposed, and r²SCAN+rVV10, optB88-vdW and RPBE are single points on those structures. optB88-vdW is close kin to rev-vdW-DF2, so their agreement shows little. RPBE has no dispersion, so it binds large fragments too weakly, to the slab and to each other. A star marks what is adsorbed. Energies are electronic, with no zero-point energy unless they say so. PET-MAD ran with D3 dispersion. The slab is Mo64, with its lowest 32 atoms held, in a cell of 1.12 nm² by 22.5 Å, with a dipole correction. Its k-mesh is 2×2 shifted for structures and 3×3 for energies, which are extrapolated from a Gaussian smearing of 0.2 eV. Each energy had a search for lower electronic states. rev-vdW-DF2's also tested for a magnet, and the other methods have spin only where it found one. In a bond or a structure the slab's atoms are marked (s) and the layer's (l), and z is from the slab's highest atom under the layer alone. Atoms count as bonded within 1.22 times the sum of their covalent radii plus 0.1 Å, and hollows of different stacking aren't told apart. Wavenumbers are with the slab held still, so by the reduced mass the stretch of a bond to one of its atoms is too low, by up to about half where that atom is much the lighter. The layer is held still too, so the stretch of a heavy atom's bond to one of its light atoms can be several times too low. The layer's copies are spectators, and whatever the equation names is added to them. Every structure has that same count, which stay whole on the slab but are arranged anew, and its energy is taken against the layer alone, as its own search arranged it, which needn't be the lowest way. What is added can squeeze the spectators into the rest of a small cell, which can cost more than on a wide face at this coverage. Only a metal atom that is added, bare or in a complex, may bond to spectators, and not if one of its ligands is their like. Any other bond to one counts as another species, and so as another step. Whether such a layer would form, or last at a process's temperature, isn't tested here.", "the_layer_alone_in_rev-vdW-DF2": {"copies_by_their_bonds": {"Cl to 3 Mo": 10}}, "known_errors": ["Against 9 binding energies of H, O and small molecules on Ru, Rh and Ir, derived from measurements, the mean absolute error was 0.33 eV (29% of the mean size) in rev-vdW-DF2, 0.49 (43%) in r²SCAN+rVV10, 0.33 (29%) in optB88-vdW and 0.29 (25%) in RPBE. In rev-vdW-DF2, all of them were too strong. RPBE's error is mostly that of NH₃ and two alkanes, which it binds too weakly or not at all. In rev-vdW-DF2, 7 differences between them of over 0.2 eV (0.61 on average) were 25% off, and 100% had the right sign. So rev-vdW-DF2 missed our pass mark (0.2 eV and 25%, with differences under 50% off and 85% right in sign). Trends between faces are barely tested. No measured case had a halogen, a precursor or a large ligand, or was on Mo or a compound.", "That check is of clean faces. Among spectators only two values were checked, water's binding among O on Ru and CO's barrier to burning among O on Rh (with 0.44 of a layer, against the measured 0.5), and the mean absolute error was 0.18 eV (20% of the mean size) in rev-vdW-DF2, 0.33 (37%) in r²SCAN+rVV10, 0.18 (21%) in optB88-vdW and 0.27 (30%) in RPBE. These are too few for a pass.", "A lower arrangement may exist. A fragment that is no step's reactant has seldom had such a start.", "Of 161 random states and tops on covered faces, a search twice as long from another seed found one lower by over 0.1 eV for 29 (18%), by 1.12 eV at most, and only a higher one for 25. It found one for 1 of the 2 that had none.", "In 14 random cases with no spin in the narrower cells, VASP's r²SCAN+rVV10 gave the saddles' heights over their two ends within 0.008 eV of this program's on average (1.0% of their mean size), and 0.04 eV at worst."], "search": "The learned potential PET-MAD relaxed 72 starts, and then 32 changes to the lowest. Some were set aside, as it bonded to a spectator (19 starts). Another learned potential relaxed the lowest again. DFT relaxed 5 of the proposed structures.", "reaction": "CH4(g) → CH2* + H2(g)", "its_energy_eV": {"covered": {"rev-vdW-DF2": 1.24, "r²SCAN+rVV10": 1.15, "optB88-vdW": 1.37, "RPBE": 2.08, "range": "0.93 eV, 64% of their mean size (0.22 eV without RPBE)", "signs": "agree"}, "clean": {"rev-vdW-DF2": 0.24, "r²SCAN+rVV10": 0.19, "optB88-vdW": 0.3, "RPBE": 0.71}}, "rise_from_the_clean_face_eV": {"rev-vdW-DF2": 0.99, "r²SCAN+rVV10": 0.96, "optB88-vdW": 1.07, "RPBE": 1.37, "range": "0.41 eV, 37% of their mean size (0.11 eV without RPBE)", "signs": "agree"}, "in_rev-vdW-DF2": {"bonded": "C to 4 Mo; H to 1 Mo", "bonded_on_the_clean_face": "C to 3 Mo; H to 1 Mo", "bonds_to_the_slab_Å": {"C1–Mo(s)": [2.19, 2.21, 2.43, 2.44], "H2–Mo(s)": [1.97]}, "own_bonds_Å": {"C1–H2": 1.16, "C1–H3": 1.1}, "bader_charge_e": -0.74, "bader_charges_e": {"C1": -0.8, "H2": -0.0, "H3": 0.07}, "work_function_eV": {"the_layer_alone": 4.63, "with_it": 4.47}, "wavenumbers_cm-1": "215 371 479 521 680 726 1473 2348 2959", "to_the_nearest_spectators_Å": ["C1–Cl(l) 3.23", "C1–Cl(l) 3.26", "C1–Cl(l) 3.27"], "structure_Å": "C1 0.00 0.00 1.16; H2 -0.64 -0.90 1.51; H3 0.28 0.40 2.14; Mo(s) -0.88 -1.24 -0.42; Mo(s) -1.66 1.29 -0.07; Mo(s) 1.77 -1.14 -0.07; Mo(s) 0.92 1.31 -0.37; Cl(l) 1.84 2.61 1.61; Cl(l) 1.43 -2.88 1.70; Cl(l) -3.20 0.39 1.70"}, "run_times": ["a search for a fragment's layers with the learned potential PET-MAD (80 atoms): 1,005 s on 16 vCPUs (AMD EPYC).", "anneals by molecular dynamics, and relaxations with a learned potential, and not DFT (74 atoms): 76 s on one shared H100.", "relaxations with a learned potential, and not DFT, 2 runs (74 to 77 atoms): 1 to 2 s each on one shared H100.", "rev-vdW-DF2 relaxation of a slab in our DFT code, 10 runs (74 to 77 atoms): 46 to 129 s each on 16 vCPUs (AMD EPYC, Intel Xeon).", "rev-vdW-DF2 single point on a slab in our DFT code, with a search for lower electronic states, 3 runs (74 to 77 atoms): 24 to 819 s each on 16 vCPUs (AMD EPYC, Intel Xeon).", "a search for a fragment's poses with the learned potential PET-MAD (67 atoms): 75 s on 16 vCPUs (AMD EPYC).", "a search for a fragment's poses among spectators with the learned potential PET-MAD (77 atoms): 383 s on 16 vCPUs (Intel Xeon).", "r²SCAN+rVV10 single point on a slab in our DFT code, with a search for lower electronic states, 2 runs (74 to 77 atoms): 142 to 273 s each on 16 vCPUs (AMD EPYC).", "optB88-vdW single point on a slab in our DFT code, with a search for lower electronic states, 2 runs (74 to 77 atoms): 40 to 44 s each on 16 vCPUs (AMD EPYC).", "RPBE single point on a slab in our DFT code, with a search for lower electronic states, 2 runs (74 to 77 atoms): 28 to 59 s each on 16 vCPUs (AMD EPYC, Intel Xeon).", "rev-vdW-DF2 force constants of an adsorbate by finite differences in our DFT code (77 atoms): 386 s on 16 vCPUs (Intel Xeon)."]}